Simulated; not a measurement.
{"formula": "La2IrPt3Sn4", "space_group": "P-4m2", "property": "electric field gradients and quadrupole couplings", "method": {"name": "r²SCAN", "program": "dft", "known_error": "These runs use's own PAW data, which differ from the ground state's."}, "notes": ["The gradients are for atoms at rest. Vzz is the tensor's principal value of largest size. A coupling is the size of eQVzz/h, for the isotope's tabulated quadrupole moment Q (Stone, IAEA, INDC(NDS)-0833, 2021). A site's number counts its element's sites in the structure's order.", "Spin–orbit coupling is left out, which can move the gradients at and beside Ir, Pt and Sn. In our tests it moved some heavy elements' by next to nothing, and Bi's in Bi₂Se₃ by over half."], "values": {"sites": {"La": {"Vzz_1e21_V_per_m2": 3.56, "asymmetry": 0.46, "isotope": "139La", "quadrupole_coupling_size_MHz": 17.7, "highest_NQR_line_MHz": 3.71}, "Ir": {"Vzz_1e21_V_per_m2": -11.9, "asymmetry": 0.0, "Vzz_axis": "along c", "isotope": "191Ir", "quadrupole_coupling_size_MHz": 235, "highest_NQR_line_MHz": 117}, "Pt1": {"Vzz_1e21_V_per_m2": 1.0, "asymmetry": 0.0}, "Pt2": {"Vzz_1e21_V_per_m2": -1.66, "asymmetry": 0.69}, "Sn1": {"Vzz_1e21_V_per_m2": -10.8, "asymmetry": 0.0}, "Sn2": {"Vzz_1e21_V_per_m2": -10.7, "asymmetry": 0.0}, "Sn3": {"Vzz_1e21_V_per_m2": 4.9, "asymmetry": 0.07}}}, "structure": {"cell": {"a": 4.571, "c": 10.77}, "sites": [["La", "2g", 0, 0.5, 0.244], ["Ir", "1a", 0, 0, 0], ["Pt", "1b", 0.5, 0.5, 0], ["Pt", "2g", 0, 0.5, 0.6303], ["Sn", "1c", 0.5, 0.5, 0.5], ["Sn", "1d", 0, 0, 0.5], ["Sn", "2g", 0, 0.5, 0.8732]], "relaxed_in": "r²SCAN", "starting_structure": "a calculated one from the Alexandria database"}, "ground_state": {"method": "r²SCAN", "program": "dft", "energy_above_hull_meV_per_atom": 29, "magnetic_order": "none"}, "notes_on_the_results": {"notes": ["By Löwdin's projections in the DFT code, Ir's d orbitals hold 8.20 electrons, and dxy + dx²−y² − (dxz + dyz)/2 − dz² is −0.12, with z along the axis of Vzz. These counts move charge from anions to cations, so they compare only between sites with like neighbours, and to about 0.03 electron. A positive imbalance makes Vzz more positive, but uneven p orbitals, which aren't counted, often outweigh it.", "The gradient at Pt1 and Pt2 is what is left of large parts that cancel.", "The gradient at Ir is less sure than the known error says.", "At La, Pt1, Pt2, Sn1, Sn2 and Sn3, a coarser mesh of k-points may change the gradient by up to a quarter, or by 0.04 × 10²¹ V/m² where it is small.", "We haven't compared a gradient at Pt1 and Pt2 with measurement, so the known error doesn't cover it."]}, "run_times": {"this_property": ["r²SCAN single point with electric field gradients (10 atoms, 1,690 k-points): 1.8 min on 4 vCPUs (Intel Xeon).", "r²SCAN single point with electric field gradients on a coarser k-mesh as a check (10 atoms, 784 k-points): 2.1 min on 4 vCPUs (Intel Xeon).", "r²SCAN single point (10 atoms, 384 k-points): 46 s on 4 vCPUs (AMD EPYC).", "Together these used 18 vCPU-minutes."]}}